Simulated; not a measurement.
{"formula": "Li2TlBi3S6", "space_group": "C2/m", "property": "electric field gradients and quadrupole couplings", "method": {"name": "r²SCAN", "program": "dft", "known_error": "In our tests on 74 crystals, 83 quadrupole couplings of various elements lay typically 10% from the measured ones, and within 25% four times in five, though small ones can be far off."}, "notes": ["The gradients are for atoms at rest. Vzz is the tensor's principal value of largest size. A coupling is the size of eQVzz/h, for the isotope's tabulated quadrupole moment Q (Stone, IAEA, INDC(NDS)-0833, 2021, and for Bi arXiv:2503.19488). A site's number counts its element's sites in the structure's order. The gradients are calculated with harder PAW data than usual, which can change the gradients at elements other than Bi by about a tenth.", "Spin–orbit coupling is left out, which can move the gradients at and beside Tl and Bi. In our tests it moved some heavy elements' by next to nothing, and Bi's in Bi₂Se₃ by over half.", "The remaining notes are on the crystal's structure and ground state.", "The ground state's two gaps alone don't show whether spin–orbit coupling has inverted the bands.", "Without spin–orbit coupling, the gap in r²SCAN of a compound of Pb, Bi or Po can be far wider than the real one, as it is in PbTe and Bi₂Te₃.", "With spin–orbit coupling a gap in r²SCAN is usually too narrow, unless the bands are inverted, so it needn't be nearer the real one than the gap without."], "caution": "Some of these results are doubtful; see the notes after them.", "structure": {"cell": {"a": 17.304, "b": 4.049, "c": 8.504, "beta": 101.72}, "sites": [["Li", "4i", 0.3347, 0, 0.7143], ["Tl", "2a", 0, 0, 0], ["Bi", "2c", 0, 0, 0.5], ["Bi", "4i", 0.3339, 0, 0.1682], ["S", "4i", 0.169, 0, 0.6175], ["S", "4i", 0.1792, 0, 0.104], ["S", "4i", 0.482, 0, 0.7175]], "relaxed_in": "r²SCAN", "starting_structure": "a calculated one from the Alexandria database"}, "values": {"sites": {"Li": {"Vzz_1e21_V_per_m2": 0.078, "asymmetry": 0.87, "isotope": "7Li", "quadrupole_coupling_size_MHz": 0.076, "highest_NQR_line_MHz": 0.042}, "Tl": {"Vzz_1e21_V_per_m2": -7.03, "asymmetry": 0.63}, "Bi1": {"Vzz_1e21_V_per_m2": 25.4, "asymmetry": 0.09, "Vzz_axis": "towards a neighbouring S", "isotope": "209Bi", "quadrupole_coupling_size_MHz": 259, "highest_NQR_line_MHz": 43.2}, "Bi2": {"Vzz_1e21_V_per_m2": -23.7, "asymmetry": 0.14, "Vzz_axis": "at 17° to its shortest bond (to S)", "isotope": "209Bi", "quadrupole_coupling_size_MHz": 242, "highest_NQR_line_MHz": 40.2}, "S1": {"Vzz_1e21_V_per_m2": -3.45, "asymmetry": 0.9, "isotope": "33S", "quadrupole_coupling_size_MHz": 5.78, "highest_NQR_line_MHz": 3.26}, "S2": {"Vzz_1e21_V_per_m2": 7.13, "asymmetry": 0.3, "isotope": "33S", "quadrupole_coupling_size_MHz": 12.0, "highest_NQR_line_MHz": 6.07}, "S3": {"Vzz_1e21_V_per_m2": -3.09, "asymmetry": 0.13, "isotope": "33S", "quadrupole_coupling_size_MHz": 5.19, "highest_NQR_line_MHz": 2.6}}}, "ground_state": {"method": "r²SCAN", "program": "dft", "energy_above_hull_meV_per_atom": 25, "magnetic_order": "none"}, "notes_on_the_results": {"notes": ["By Löwdin's projections, Bi1's p orbital along the axis of Vzz holds 0.68 electrons, and the two across it 0.74 each on average; Bi2's p orbital along the axis of Vzz holds 0.76 electrons, and the two across it 0.71 each on average. These counts move charge from anions to cations, so they compare only between sites with like neighbours, and to about 0.03 electron. In our tests an imbalance of under 0.2 electron followed the gradient poorly.", "Where the asymmetry is near 1, Vzz's sign and axis say little."]}, "run_times": {"this_property": ["r²SCAN single point with electric field gradients (12 atoms, 162 k-points, 800 eV cutoff): 60 s on 4 vCPUs (Intel Xeon).", "r²SCAN single point (12 atoms, 162 k-points): 31 s on 4 vCPUs (Intel Xeon).", "Together these used 6.1 vCPU-minutes."]}}